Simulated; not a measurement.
{"formula": "SrAg2Au10", "space_group": "Fmmm", "property": "orbital make-up of the electronic states", "method": {"name": "r²SCAN, with Löwdin's projections of the states", "program": "our DFT code", "known_error": "In our tests on 61 crystals, our DFT code and VASP agreed within 0.05 eV on a centre and 1 point on a share nine times in ten, but another choice of orbitals often changes a share by 10 to 60% of itself, and typically moves a centre by 0.1 eV, or by 0.3 for an early metal's d and 0.7 for a metal's p."}, "notes": ["Our DFT code projects the states on free atoms' orbitals, made orthogonal by Löwdin's method, and our own script averages over energy, so counts and shares are approximate.", "A shell's centre is the mean energy of the middle 80% of its filled states, over all its element's atoms, and its marks are the means around their 10% and 90% points. Its count includes its share of the bonds, so a formally empty shell has one too.", "Energies are from the Fermi level, and states are counted down to −12 eV. A shell may have gaps between its marks, so its centre is a mean and needn't be a level. Weight in a distant band can pull a mark far out, and the centre too.", "Densities of states are of both spins, and are converged to about 5%, except beside narrow peaks and in dips. Those at the Fermi level are averaged over about 0.1 eV, so beside a steep edge they take in its tail.", "The empty d shell of Sr is projected on for the shares, and not for the counts.", "The d shell of Sr is wide enough to take in part of the neighbours' states, so its weight at the Fermi level can be too high.", "These states are calculated without spin–orbit coupling, which would split Au 5d."], "caution": "Some of these results are doubtful; see the notes after them.", "structure": {"cell": {"a": 5.634, "b": 13.33, "c": 13.389}, "sites": [["Sr", "4a", 0, 0, 0], ["Ag", "8e", 0.25, 0.25, 0], ["Au", "8d", 0.25, 0, 0.25], ["Au", "16m", 0, 0.1092, 0.3921], ["Au", "16m", 0, 0.1759, 0.1732]], "relaxed_in": "r²SCAN", "starting_structure": "a calculated one from the Alexandria database"}, "values": {"filled_shells": {"Ag 4d": {"electrons_per_atom": 9.8, "centre_eV": -4.79, "lower_mark_eV": -6.3, "upper_mark_eV": -2.9}, "Au 5d": {"electrons_per_atom": 9.8, "centre_eV": -4.16, "lower_mark_eV": -6.1, "upper_mark_eV": -2.5}}, "states_at_the_fermi_level_per_eV_per_atom": 0.22, "mean_states_per_eV_per_atom_in_ranges_from_the_fermi_level": {"−1.5 to 0 eV": 0.27, "−0.3 to 0 eV": 0.23, "0 to 0.3 eV": 0.25, "0 to 1.5 eV": 0.28}, "shares_at_the_fermi_level_percent": {"Au 5d": 21, "Sr 4d": 9, "Ag 4d": 3, "the rest": 67}, "states_at_the_fermi_level_per_eV_per_atom_of_its_element": {"Sr 4d": 0.25, "Ag 4d": 0.046, "Au 5d": 0.062}}, "ground_state": {"method": "r²SCAN", "program": "our DFT code", "energy_above_hull_meV_per_atom": 50, "magnetic_order": "none"}, "notes_on_the_results": {"notes": ["Within 1.5 eV of the Fermi level the density of states, per eV and atom and averaged over about 0.1 eV, is highest (0.40) at the upper end of that range. Within 1.5 eV of the Fermi level it is lowest (0.22) at −0.05 eV.", "The rest of the states lies in shells that aren't named, such as most elements' outer s, or in no orbital, as between the atoms. At the Fermi level it is so large that the named shells are a poor description. Most metals' empty p shells aren't projected on, so their neighbours' counts and shares take in part of that weight."]}, "run_times": {"this_property": ["Our DFT code, r²SCAN single point with density of states, 2 runs (13 atoms, 8×8×8 k-mesh, 14×14×14 k-mesh for the density of states): 1.9 to 2.4 min each on 16 vCPUs (Intel Xeon).", "Of these, the runs added for the analysis of the shells (methods run: r²SCAN) used 30 vCPU-minutes.", "Of these, the runs added for the analysis of the Fermi level (methods run: r²SCAN) used 38 vCPU-minutes.", "A calculation may also rest on runs that weren't added for it."]}}